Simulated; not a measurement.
{"series": "Capture at the (-1/-2) level of defects on a site of C in 4H-SiC", "what_changes": "the atom that is put in", "about": "These values are gathered from the members' own records, and the series may have further members that aren't given here. A pair of members is compared in the methods that have both. The methods disagree on it if two put it in opposite orders, each by more than any stated margin, and it's otherwise too close to tell if one is within that margin. Signs are counted likewise. A percentage is null where the mean size is within the margin. Agreement between methods doesn't show that they're right.", "quantities": [{"quantity": "the level above the valence band, in eV", "methods_and_checks": ["DFT, in supercells of 120 to 224 sites, with the screened hybrid HSE06, r²SCAN with 1/ε∞ of exact exchange (DD-r²SCAN), the middle-range hybrid HISS and plain r²SCAN. Each has its own band edges and its own curves, along the line between the two charges' minima. A small v is a vacancy. HSE06's levels passed their lab check, missing 55 measured ones, mostly in Si, Ge and GaN, by 0.13 eV on average (10% of the gap), while HISS's and r²SCAN's failed it. HSE06's differences within a host missed by 0.14 eV, nearly their own mean size, its only three in oxides were about 0.4 eV too shallow, and no gate oxide or silicon nitride was checked."], "members": [{"member": "v_C", "note": "It lies on the quasi-cubic site of C. -1 is never the stable charge. Its own record has further notes.", "HSE06": 2.73, "DD-r²SCAN": 2.9, "HISS": 3.08, "r²SCAN": 2.35}, {"member": "Be_C", "note": "It lies on the quasi-cubic site of C. Its own record has further notes.", "HSE06": 2.22, "DD-r²SCAN": 2.42, "HISS": 2.57, "r²SCAN": 1.91}], "agreement": {"margin": 0.03, "all methods": {"on_each_member's_sign": {"agree": 2, "disagree": 0}, "on_each_pair's_order": {"agree": 1, "disagree": 0}}, "DD-r²SCAN against HSE06": {"on_each_member's_sign": {"agree": 2, "disagree": 0}, "on_each_pair's_order": {"agree": 1, "disagree": 0}, "mean_difference": 0.185, "mean_absolute_difference_as_percent_of_the_mean_size": 7.5, "mean_absolute_difference_in_changes_between_members_as_percent_of_their_mean_size": 5.9}, "HISS against HSE06": {"on_each_member's_sign": {"agree": 2, "disagree": 0}, "on_each_pair's_order": {"agree": 1, "disagree": 0}, "mean_difference": 0.35, "mean_absolute_difference_as_percent_of_the_mean_size": 14.1, "mean_absolute_difference_in_changes_between_members_as_percent_of_their_mean_size": 0.0}, "r²SCAN against HSE06": {"on_each_member's_sign": {"agree": 2, "disagree": 0}, "on_each_pair's_order": {"agree": 1, "disagree": 0}, "mean_difference": -0.345, "mean_absolute_difference_as_percent_of_the_mean_size": 13.9, "mean_absolute_difference_in_changes_between_members_as_percent_of_their_mean_size": 13.7}}}, {"quantity": "the mean of the two charges' relaxation energies, in eV", "methods_and_checks": ["DFT, in supercells of 120 to 224 sites, with the screened hybrid HSE06, r²SCAN with 1/ε∞ of exact exchange (DD-r²SCAN), the middle-range hybrid HISS and plain r²SCAN. Each has its own band edges and its own curves, along the line between the two charges' minima. A small v is a vacancy. These missed their lab check: 20 in HSE06, mostly in GaN, were too large by 0.17 eV on average (53% of their mean), as an offset and not a factor, though changes within a host were good to 28%."], "members": [{"member": "v_C", "note": "It lies on the quasi-cubic site of C. -1 is never the stable charge. Its own record has further notes.", "HSE06": 0.66, "DD-r²SCAN": 0.69, "HISS": 0.78, "r²SCAN": 0.62}, {"member": "Be_C", "note": "It lies on the quasi-cubic site of C. Its own record has further notes.", "HSE06": 0.41, "DD-r²SCAN": 0.42, "HISS": 0.46, "r²SCAN": 0.39}], "agreement": {"margin": 0.03, "all methods": {"on_each_member's_sign": {"agree": 2, "disagree": 0}, "on_each_pair's_order": {"agree": 1, "disagree": 0}}, "DD-r²SCAN against HSE06": {"on_each_member's_sign": {"agree": 2, "disagree": 0}, "on_each_pair's_order": {"agree": 1, "disagree": 0}, "mean_difference": 0.02, "mean_absolute_difference_as_percent_of_the_mean_size": 3.7, "mean_absolute_difference_in_changes_between_members_as_percent_of_their_mean_size": 8.0}, "HISS against HSE06": {"on_each_member's_sign": {"agree": 2, "disagree": 0}, "on_each_pair's_order": {"agree": 1, "disagree": 0}, "mean_difference": 0.085, "mean_absolute_difference_as_percent_of_the_mean_size": 15.9, "mean_absolute_difference_in_changes_between_members_as_percent_of_their_mean_size": 28.0}, "r²SCAN against HSE06": {"on_each_member's_sign": {"agree": 2, "disagree": 0}, "on_each_pair's_order": {"agree": 1, "disagree": 0}, "mean_difference": -0.03, "mean_absolute_difference_as_percent_of_the_mean_size": 5.6, "mean_absolute_difference_in_changes_between_members_as_percent_of_their_mean_size": 8.0}}}, {"quantity": "the classical barrier to capturing an electron, in eV, where the level is in the gap and the curves give one under 2.5", "methods_and_checks": ["DFT, in supercells of 120 to 224 sites, with the screened hybrid HSE06, r²SCAN with 1/ε∞ of exact exchange (DD-r²SCAN), the middle-range hybrid HISS and plain r²SCAN. Each has its own band edges and its own curves, along the line between the two charges' minima. A small v is a vacancy. These missed their lab check: half of 16 in HSE06 were 0.12 to 2.3 eV where the measured activation energy is under 0.09, so a high one doesn't show that the real capture is slow."], "members": [{"member": "v_C", "note": "It lies on the quasi-cubic site of C. -1 is never the stable charge. Its own record has further notes.", "HSE06": 0.04, "DD-r²SCAN": 0.01, "HISS": 0.03, "r²SCAN": 0.07}, {"member": "Be_C", "note": "It lies on the quasi-cubic site of C. Its own record has further notes.", "r²SCAN": 0.07}]}]}